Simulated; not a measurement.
{"title": "A matched pair for the selective deposition of HfO₂: HfCl₄, with no inhibitor, on Ta(110) and on SiO₂", "precursor": "HfCl₄ [hafnium tetrachloride]", "series": ["Selective deposition: HfCl₄ [hafnium tetrachloride], with no inhibitor, on two surfaces. The first is each member in turn, and the second is amorphous SiO₂ with 4.1 OH per nm²", "Selective deposition: each precursor, with no inhibitor, on two surfaces. The first is bare Ta(110), and the second is amorphous SiO₂ with 4.1 OH per nm²"], "method": "Plane-wave PAW DFT, on periodic slabs. Learned potentials quenched any glass and proposed the poses and paths, and r²SCAN+rVV10 refined the lowest, so it gives the structures, bond lengths and charges. The other functionals' energies are single points on those structures, with hybrids only where the slab has a gap. A lower pose or path may exist, and only a few sorts of first reaction were searched.", "known_errors": "Such calculations failed our test of whether they predict a measured selectivity. A kinetic rule, which we fixed beforehand, turned their energies into a call of growth on one surface, on the other, or with no selectivity. It was right for 22 of 50 published cases (44%), where always saying “no selectivity” is right for 25. Of the 25 selective cases it got 6 and had 3 backwards, and it called 9 of the other 25 selective. Where all the functionals agreed it was right for 19 of 38. On 24 further cases it got 11, as does that same guess. This tests the slabs, the energies and that rule together, and says nothing of any one energy's accuracy. The simpler comparisons of rates that are given here weren't tested themselves, and neither they nor the methods' agreement should be read as a forecast of whether or where a film grows. Each surface is one small, ideal patch, which is taken to stay as it is. A rate is that of the most reactive site that was found, however scarce, so a face with few such sites can seem as reactive as one with many. Steps, grain boundaries, dirt, later reactions, the precursor's decomposition in the gas and the growth of nuclei are left out, so a ratio of first steps' rates isn't a film's selectivity. This method's transition states missed our check against measurements: r²SCAN+rVV10 put 18 of 19, mostly of small molecules on silicon and metals, lower against the gas than experiments do, and was off by 0.38 eV on average (76% of their mean size, or 3.7 decades in a rate at 250 °C), and rev-vdW-DF2 by 0.30 eV (59%). A second check judged r²SCAN+rVV10's mean errors by pass marks that we fixed beforehand. Its measurements are mostly of small molecules, and its desorptions mostly of weakly bound ones, near 200 K. The 55 free-energy barriers to desorption from metals were 22% off, mostly too high, which passes, but is no better than guessing one value for all (rev-vdW-DF2 was 30% off, mostly too low, and misses). Without Au and Ag r²SCAN+rVV10's error is 32%, which would miss. The 31 on bare oxides and graphite were 18% off, which passes (rev-vdW-DF2 was 29% off, and misses). The 20 prefactors of desorption were 1.5 decades off, mostly too high, which only just passes, but is no better than guessing one value for all. The 16 free-energy barriers to a first reaction on metals were 26% off, mostly too low, which misses (rev-vdW-DF2 was 26% off, mostly too low, and misses). The 14 free-energy barriers to a layer's decomposition on metals were 51% off, mostly too high, which misses, and is no better than guessing one value for all (rev-vdW-DF2 was 50% off, and misses). The worst was four times too high, in a perfect layer that left its fragments no free site, and 3 more layers gave no value. The 10 chances that a precursor reacts at a collision were 4.2 decades off, too high in 8, which misses, and is no better than guessing one value for all (rev-vdW-DF2 was 4.0 decades off, too high in 8, and misses). About half of those references are our estimates from the dose that saturates a face, whereas the calculation is for its best site. The 12 chances that H₂ or CH₄ reacts at a collision with a metal were 1.6 decades off, too high in 12, which passes (rev-vdW-DF2 was 1.0 decades off, too high in 10, and passes). The 43 full layers' densities were 27% off, which misses. On metals the outcome was right for 42 of 43 molecules that react on heating, and 18 of 27 that leave whole, which misses. Another 5 of its slowest cases hadn't ended. No rate was checked for a precursor of Mo, Ru or Hf, on a native oxide, or for any precursor on a layer. The SiO₂ slab isn't in its lowest form. The values here count from the slab as it was prepared, unless they say otherwise.", "definitions": "Energies are electronic ones, in eV, with no zero-point term. A binding energy, a top and a reaction energy count from the surface and the molecule apart, and are negative where they lie lower. A reaction's top is its highest saddle, or what stands in for one, and its products may lie higher still. Its barrier is that top above the whole molecule's bound state, as it's given. No barrier was searched between that state and the gas or a path's start, so the desorption barrier is taken as the binding's size. A reaction's values are those of the site where its path was followed, and its product may lie lower at another. A table of the fastest reaction's rates takes each method's own fastest at each temperature. A star marks what is bound to the surface, and ·H a molecule or ligand that has taken up a hydrogen.", "rates": {"about": "Rates are by transition-state theory, from each named method's energies on r²SCAN+rVV10's structures, with a value for each temperature. The spread is the range of the methods' logarithms. rev-vdW-DF2 and optB88-vdW are close kin, so their agreement shows little. Gases are ideal, with their translation, rigid rotation, symmetry number and spin. Calculated vibrations are r²SCAN+rVV10's harmonic ones, of the whole molecule and of the surface's light atoms that it engages. A small imaginary one counts as real, and any under 50 cm⁻¹ is raised to that. Every site is taken to cover 0.2 nm², to match the calculated one, to ignore its neighbours and to trap each molecule that strikes it while it's empty. Desorption follows from that by detailed balance. “At once” marks a constant over kT/h, about 10¹³ s⁻¹, where this theory fails and no spread is given. A reaction's rate is how fast an unreacted site is converted for good, if that were its only reaction. A product can fall back until its by-product leaves, or until a further step uses it up, which is assumed to take a second. Only the time that a site spends unreacted is counted, so a rate can exceed that step's. The rate includes the wait for a molecule, so it can't exceed the collisions, and methods that all reach that limit may still differ on the barrier. Tunnelling, other conformers and a weakly bound molecule's free gliding are left out, so the spread isn't the whole error. These are single steps on an ideal face, and not rates of growth.", "celsius": [150, 250, 350], "pressures_Pa": {"precursor": 10}}, "surfaces": {"Ta(110)": {"is": "bare Ta(110)", "work_function_eV": {"r²SCAN+rVV10": 4.98}}, "SiO₂": {"is": "amorphous SiO₂ with 4.1 OH per nm²", "note": "This is one patch of 1.5 nm² of one glass, whose sites differ from each other and from other patches'. It has strained small rings, and hollows about 5 Å deep.", "slab's_band_edges_from_the_vacuum_eV": {"r²SCAN+rVV10": {"highest_filled": -8.15, "lowest_empty": -1.93}, "HSE06-D3(BJ)": {"highest_filled": -9.09, "lowest_empty": -1.75}}}}, "precursor_on_the_clean_surfaces": {"Ta(110)": {"cell": "1.23 nm², 64 atoms before the gas, 3×3 k-points and 510 eV", "whole_molecule": {"held_by": "5 bonds between its Hf and the face's Ta and 6 bonds between its Cl and the face's Ta", "shortest_distances_Å": {"its Hf to the face's Ta": 2.58, "its Cl to the face's Ta": 2.56}, "its_most_stretched_bond": "Hf–Cl, by 13%", "bader_charge_of_the_bound_molecule_e": -1.26, "binding_energy_eV": {"r²SCAN+rVV10": -3.27, "rev-vdW-DF2": -2.74, "optB88-vdW": -2.74, "spread": "0.53 eV (16%)"}, "vibrations": "calculated"}, "fastest_reaction_by_r²SCAN+rVV10_at_250_C": {"equation": "HfCl₄ → HfCl₂* + Cl* + Cl*, in which further bonds part too", "doubts": ["Some of these results are doubtful; see the notes after them."], "sort": "scission of its Hf–Cl bond", "lengths_at_its_top_Å": {"Hf–Cl, parting": 3.87}, "bader_charge_of_the_gas's_atoms_at_its_end_e": -1.67, "barrier_eV": "Its top lies below the bound state that is given.", "top_eV": {"r²SCAN+rVV10": -3.43, "rev-vdW-DF2": -2.83, "optB88-vdW": -2.76, "spread": "0.67 eV (20%)"}, "reaction_energy_eV": {"r²SCAN+rVV10": -3.8, "rev-vdW-DF2": -3.05, "optB88-vdW": -2.93, "spread": "0.87 eV (23%)"}, "vibrations": "calculated", "notes_on_the_results": {"doubts": ["One of its bonds parts where no saddle was located, so its saddle is that of another stage.", "Bonds other than its own changed too, and the energies include that.", "Its reaction energy is that of a lower form of the product, to which no way was calculated."]}}}, "SiO₂": {"cell": "1.45 nm², 101 atoms before the gas, 1×1 k-points and 540 eV", "whole_molecule": {"held_by": "2 bonds between its Hf and the face's O and 2 hydrogen bonds between its Cl and the face's H", "shortest_distances_Å": {"its Hf to the face's O": 2.32, "its Cl to the face's H": 2.36}, "its_most_stretched_bond": "Hf–Cl, by 6%", "bader_charge_of_the_bound_molecule_e": -0.04, "binding_energy_eV": {"r²SCAN+rVV10": -1.32, "rev-vdW-DF2": -1.03, "optB88-vdW": -1.28, "HSE06-D3(BJ)": -1.36, "ωB97M-V": -1.44, "spread": "0.41 eV (31%)"}, "vibrations": "calculated", "desorption": {"log10_prefactor_per_second_at_250_C": 17.4, "log10_rate_constant_per_second": {"r²SCAN+rVV10": [3.0, 5.7, 7.6], "rev-vdW-DF2": [6.4, 8.5, 9.9], "optB88-vdW": [3.5, 6.2, 8.0], "HSE06-D3(BJ)": [2.5, 5.4, 7.3], "ωB97M-V": [1.6, 4.6, 6.7], "spread": [4.8, 3.9, 3.2]}}}, "fastest_reaction_by_r²SCAN+rVV10_at_250_C": {"equation": "O–H* + HfCl₄ → O–HfCl₃* + HCl", "sort": "exchange of its Cl with the face's O–H", "lengths_at_its_top_Å": {"O–H, parting": 1.39, "H–Cl, forming": 1.43, "Hf–O, forming": 2.1}, "barrier_eV": {"r²SCAN+rVV10": 0.59, "rev-vdW-DF2": 0.57, "optB88-vdW": 0.59, "HSE06-D3(BJ)": 0.63, "ωB97M-V": 0.72, "spread": "0.15 eV (25%)"}, "top_eV": {"r²SCAN+rVV10": -0.73, "rev-vdW-DF2": -0.47, "optB88-vdW": -0.69, "HSE06-D3(BJ)": -0.73, "ωB97M-V": -0.72, "spread": "0.26 eV (36%)"}, "reaction_energy_with_the_by_product_in_the_gas_eV": {"r²SCAN+rVV10": -0.56, "rev-vdW-DF2": -0.43, "optB88-vdW": -0.59, "HSE06-D3(BJ)": -0.66, "ωB97M-V": -0.67, "spread": "0.24 eV (43%)"}, "desorption_barrier_of_the_by_product_eV": {"r²SCAN+rVV10": 0.5, "rev-vdW-DF2": 0.4, "optB88-vdW": 0.49, "HSE06-D3(BJ)": 0.43, "ωB97M-V": 0.49, "spread": "0.10 eV (20%)"}, "vibrations": "calculated", "log10_prefactor_per_second_at_250_C": 12.5}}}, "comparison": {"about": "These are calculated steps on ideal slabs, and no forecast of whether or where a film grows, even where the methods agree. A rule that we built on such steps called 22 of 50 published cases of selective deposition rightly (44%), where always saying “no selectivity” gets 25. What follows comes from the same states as the rates above. The precursor's uptake is how often an empty site gains it for at least a second. Where the bound molecule stays that long, every collision is assumed to count, less any that a calculated saddle before that state turns back. Otherwise it's the collisions times the chance of its likeliest reaction that leaves its central atom there. It has a range where a product can fall back or carry that atom off, or where the whole molecule, if it ignored its neighbours, would fill most sites but leaves within a second, as the further step that uses that state up takes a second or no time. Where r²SCAN+rVV10 has a by-product leave within that second, its calculated exit is the further step, and gives no range.", "log10_of_the_precursor's_uptake_on_Ta(110)_over_that_on_SiO₂": {"r²SCAN+rVV10": [0.0, 0.0, 0.0], "rev-vdW-DF2": [0.1, 0.4, 1.0], "optB88-vdW": [0.0, 0.0, 0.1], "spread": [0.1, 0.4, 1.0]}, "at_250_C": "By r²SCAN+rVV10, on Ta(110) the precursor binds by 3.3 eV and stays, and is assumed to be taken up at every collision, which is an upper limit, as any barrier on its way in is left out. On SiO₂ the precursor is taken up by reacting (O–H* + HfCl₄ → O–HfCl₃* + HCl), at about 10^4 s⁻¹. Its calculated uptake is within tenfold on the two by all 3 methods. It's over 1 s⁻¹ on both by all 3 methods."}, "run_times": {"about": "Measured hours of all the calculations that this pair draws on, most of which other records share. A card is a GPU.", "programs": ["dft", "dft", "PET-MAD-S 1.6.0", "dft-python", "simple-dftd3 1.7"], "r²SCAN+rVV10": {"core_hours": 280.39}, "rev-vdW-DF2": {"core_hours": 38.85}, "optB88-vdW": {"core_hours": 65.38}, "HSE06-D3(BJ)": {"core_hours": 0.09, "card_hours": 0.02}, "ωB97M-V": {"core_hours": 0.2, "card_hours": 0.05}, "searches, and other runs": {"core_hours": 72.73, "card_hours": 0.03}}}